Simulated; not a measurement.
{"formula": "CaCO3", "space_group": "Pnma", "property": "the electronic permittivity and Born charges in a chosen functional, on the same structure", "method": {"name": "the electrons' response, starting from the crystal as relaxed in r²SCAN", "program": "our DFT code", "settings": {"functional": "hse06"}, "run_in": "HSE06", "as_run": ["Our DFT code calculated the response to a field by perturbation theory in HSE06, on the structure from r²SCAN."], "by_quantity": ["birefringence: HSE06, on the structure from r²SCAN, of the electrons alone, at long wavelengths; in size", "electronic permittivity: HSE06, on the structure from r²SCAN", "refractive index: HSE06, on the structure from r²SCAN, of the electrons alone, at long wavelengths"], "in_general": "Perturbation theory in the chosen functional, with no U, gives the electrons' response to a uniform field, with local fields and exchange and correlation. The structure and magnetic order stay the ground state's, so a difference between functionals is the electrons' alone. Against about 20 crystals' measurements, the mean permittivity in PBEsol was typically 10% high, in r²SCAN 4% high and in HSE06 2% off, more at narrow gaps. Our DFT code, or in a repeat VASP, gives the permittivity and the Born charges, and our own scripts impose the crystal's symmetry and the charges' sum rule, and take square roots for the indices."}, "notes": ["Our DFT code calculated the response to a field by perturbation theory in HSE06, on the structure from r²SCAN."], "structure": {"cell": {"a": 5.695, "b": 4.956, "c": 7.945}, "sites": [["Ca", "4c", 0.2404, 0.25, 0.0848], ["C", "4c", 0.0866, 0.25, 0.7377], ["O", "4c", 0.0972, 0.25, 0.5769], ["O", "8d", 0.0884, 0.0258, 0.8195]], "relaxed_in": "r²SCAN", "starting_structure": "a measured one from the Crystallography Open Database"}, "values": {"electronic_permittivity_in_HSE06": 2.67, "refractive_index_in_HSE06": 1.635, "birefringence_in_HSE06": 0.15}, "notes_on_the_results": {"notes": ["Electronic permittivity ε∞, with the ions held: 2.35 along a, 2.83 along b and 2.84 along c, with a mean of 2.67. Well below the gap and above the vibrations, the mean gives a refractive index of 1.635, and the birefringence is 0.150.", "Born charges in e, as means over directions: Ca +2.47, C +2.07 (principal values +0.50, +2.81 and +2.90), O1 −1.49 (principal values −2.31, −1.24 and −0.93), O2 −1.52 (principal values −2.34, −1.30 and −0.93)."]}, "run_times": {"this_calculation": ["Our DFT code, HSE06 single point (20 atoms, 18 k-points): 21 s on 16 vCPUs (AMD EPYC).", "Our DFT code, HSE06 DFPT permittivity and Born charges with their ground state (20 atoms, 18 k-points): 2.4 min on 16 vCPUs (AMD EPYC).", "Together these used 44 vCPU-minutes."]}}